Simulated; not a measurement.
{"material": "amorphous Ga₂Zn₂O₅ on monolayer MoS₂", "family": "amorphous insulators on monolayer channels", "design": {"channel": "MoS2", "host": "Ga", "guest": "Zn", "share": 0.5, "nitrogen": 0}, "what": "one periodic stack of amorphous Ga₂Zn₂O₅ and monolayer MoS₂, with two interfaces", "formula": "Ga32Mo12Zn32H8O84S24", "method": "A stack is periodic, with one perfect trigonal prismatic sheet of 12 formula units between the two faces of a film of the insulator. The film was melted and quenched alone by the learned potential PET-MAD, with every mass set to 25 u, and four hydrogens on each face, which extra anions balance (two H₂O in an oxide). Restraints kept it within 21 Å, the anions apart, and each hydrogen on an anion near its face. That potential, with D3's dispersion, laid the sheet on the film and set the stack's height. Then r²SCAN+rVV10 relaxed its atoms for up to about eight steps at Γ, and r²SCAN at one other k-point lined up the sheet and the film's middle by the potentials at their atoms. The insulator's edges are medians over 6 cells of the glass alone, which PET-MAD quenched and r²SCAN relaxed. They are from PBE0 with 1/ε∞ of exact exchange, in one snapshot of PET-MAD's zero-point and 300 K vibrations. The sheet is cut from the 2H crystal, as r²SCAN+rVV10 relaxes that. Its edges are the free sheet's in HSE06, each moved as spin–orbit coupling moves r²SCAN's. The code is our DFT code, but for the crystal, the spin–orbit shifts and the glass's ε∞, which are VASP's.", "check_against_measurements": {"summary": "This method failed its check, against 20 barriers for holes by photoemission on MoS₂ and WS₂ of one or more layers. A change of insulator was 1.31 eV off (root mean square), where 0.5 was allowed and predicting no change gives 1.28. The values were 1.0 eV off, and the worst, one each of TiO₂ and ZnO, 2.5 eV. Three changes of channel on silica were 0.95 eV off, against 0.57. Six conduction edges by internal photoemission were from 0.4 eV too low to 1.4 eV too high. These figures are from before hydrogen was tethered to the anions in the melt. The channel's gap, which the barrier for electrons subtracts, is unchecked, as are the density, the permittivity and the bonds.", "properties": {}}, "caveats": ["The barriers rest on the dipoles of the film's faces, which the potential and the assumed amount of hydrogen set, and the standard errors leave that out. The potential feels no long-range field, and nothing keeps a film unpolarised. So a stack's barriers are for the film's middle, between faces whose own can differ by 2 eV. An insulator that is grown on a sheet may meet it quite differently, and its screening of the sheet's gap isn't included.", "A stack has a gap if r²SCAN gives it over 0.3 eV at its one k-point. The others are averaged in, and the mean is unsound if they are the majority.", "By our own rule, a cell is partly crystallised if its cations' strongest Bragg peak is over half a perfect crystal's. Glassy ones have 0.15 to 0.4 of it, and some lie between.", "The hybrid's gaps of these glasses can miss those of real films by about 2 eV either way. Silica's is 9.9 eV against a measured 8.9 (Afanas'ev and Stesmans, 2000).", "The quick quench leaves defects in some films, such as molecules of water, or silicon with under four anions."], "against_photoemission": "This very pair wasn't compared. In the check's ZnO on multilayer MoS₂, the barrier for holes is 2.50 eV below one group's measured value. This design may miss by another amount.", "this_stack": {"electron_barrier_ev": 0.297, "hole_barrier_ev": 1.472, "r2scan_gap_at_one_k_point_ev": 2.011}, "mean_of_all_stacks": {"electron_barrier_ev": 0.514, "hole_barrier_ev": 1.256, "percent_with_a_gap": 100.0}, "partly_crystallised": false, "strongest_bragg_peak_of_the_cations": 0.234, "closest_pair_across_without_hydrogen": {"atoms": "S–Zn", "angstrom": 2.64}, "hydrogens_on_no_anion": 0, "oxygens_with_two_or_more_hydrogens": 0, "quench_ps": 15.6, "structure_from_learned_potential": {"lattice_angstrom": [[11.0, 0.0, 0.0], [-5.5, 9.526, 0.0], [0.0, 0.0, 26.146]], "sites_fractional": [["Mo", 0.1405, 0.6768, 0.0629], ["S", 0.8076, 0.3446, 0.0027], ["S", 0.8086, 0.3451, 0.1217], ["Mo", 0.3078, 0.0099, 0.0619], ["S", 0.975, 0.6772, 0.0026], ["S", 0.9743, 0.6783, 0.1214], ["Mo", 0.1412, 0.1791, 0.0608], ["S", 0.8079, 0.8439, 0.0026], ["S", 0.8084, 0.8456, 0.1213], ["Mo", 0.3061, 0.5109, 0.062], ["S", 0.9737, 0.1788, 0.0021], ["S", 0.9757, 0.1786, 0.1211], ["Mo", 0.4724, 0.8425, 0.0626], ["S", 0.1401, 0.5116, 0.0027], ["S", 0.1403, 0.5104, 0.1221], ["Mo", 0.4738, 0.3458, 0.0626], ["S", 0.1418, 0.0102, 0.002], ["S", 0.1413, 0.0131, 0.12], ["Mo", 0.6412, 0.6777, 0.0623], ["S", 0.3088, 0.3467, 0.0021], ["S", 0.305, 0.3451, 0.1206], ["Mo", 0.8094, 0.0112, 0.0619], ["S", 0.4734, 0.677, 0.0031], ["S", 0.4738, 0.6768, 0.1219], ["Mo", 0.6424, 0.179, 0.0625], ["S", 0.3058, 0.8417, 0.0034], ["S", 0.3073, 0.8445, 0.1224], ["Mo", 0.8078, 0.5109, 0.0622], ["S", 0.4759, 0.1792, 0.0039], ["S", 0.474, 0.1782, 0.1216], ["Mo", 0.9741, 0.8438, 0.0616], ["S", 0.6409, 0.5112, 0.0028], ["S", 0.641, 0.5116, 0.122], ["Mo", 0.9743, 0.345, 0.0621], ["S", 0.6413, 0.0104, 0.0034], ["S", 0.6418, 0.011, 0.1216], ["O", 0.8561, 0.4903, 0.6178], ["Zn", 0.6528, 0.3778, 0.494], ["Zn", 0.0215, 0.8094, 0.2707], ["Zn", 0.257, 0.7, 0.2832], ["Zn", 0.6996, 0.9803, 0.3603], ["O", 0.1465, 0.9853, 0.2357], ["O", 0.3183, 0.4856, 0.312], ["O", 0.6249, 0.7133, 0.4984], ["Ga", 0.9155, 0.1737, 0.7335], ["O", 0.4369, 0.9961, 0.9183], ["Zn", 0.7416, 0.452, 0.7277], ["O", 0.6987, 0.0598, 0.8485], ["Zn", 0.4179, 0.2353, 0.7088], ["O", 0.7283, 0.0923, 0.2853], ["O", 0.8621, 0.7129, 0.8536], ["Zn", 0.5568, 0.947, 0.5775], ["Ga", 0.511, 0.0467, 0.4339], ["Ga", 0.9483, 0.7133, 0.4625], ["Ga", 0.2263, 0.3335, 0.7695], ["O", 0.8449, 0.999, 0.7632], ["O", 0.3257, 0.0366, 0.7077], ["Zn", 0.0941, 0.2229, 0.5353], ["O", 0.885, 0.1078, 0.3872], ["O", 0.8823, 0.3047, 0.4627], ["O", 0.1147, 0.7963, 0.6476], ["O", 0.0268, 0.7158, 0.3995], ["Ga", 0.2191, 0.8266, 0.389], ["O", 0.3458, 0.5902, 0.868], ["O", 0.8922, 0.792, 0.5771], ["O", 0.0786, 0.6742, 0.2781], ["O", 0.2656, 0.9745, 0.3455], ["O", 0.3871, 0.306, 0.2135], ["O", 0.5428, 0.0117, 0.3679], ["Zn", 0.8956, 0.8663, 0.7407], ["O", 0.2585, 0.7448, 0.7241], ["O", 0.3281, 0.8936, 0.4469], ["Ga", 0.7306, 0.5478, 0.2617], ["Zn", 0.8054, 0.8619, 0.5178], ["O", 0.1162, 0.6305, 0.5594], ["Ga", 0.3684, 0.0006, 0.8564], ["Zn", 0.9828, 0.0426, 0.432], ["O", 0.5638, 0.297, 0.5661], ["O", 0.6199, 0.3083, 0.6808], ["O", 0.4019, 0.3605, 0.7546], ["Ga", 0.193, 0.5263, 0.5836], ["Ga", 0.0824, 0.7233, 0.7116], ["O", 0.6109, 0.0475, 0.7482], ["Ga", 0.5976, 0.665, 0.7324], ["O", 0.6939, 0.5859, 0.4081], ["Ga", 0.3723, 0.2108, 0.5724], ["O", 0.401, 0.8128, 0.5367], ["Ga", 0.1478, 0.0992, 0.873], ["O", 0.8579, 0.5334, 0.4955], ["Ga", 0.6711, 0.9523, 0.7919], ["Ga", 0.2637, 0.5868, 0.7068], ["O", 0.5049, 0.434, 0.493], ["O", 0.2116, 0.2591, 0.8327], ["O", 0.0712, 0.624, 0.8252], ["O", 0.6225, 0.5603, 0.6146], ["O", 0.2451, 0.6877, 0.3605], ["O", 0.7345, 0.3884, 0.2408], ["Zn", 0.7499, 0.2825, 0.3035], ["O", 0.6753, 0.7953, 0.3491], ["Zn", 0.0865, 0.961, 0.5622], ["O", 0.9743, 0.8982, 0.3295], ["O", 0.4275, 0.6458, 0.4305], ["Ga", 0.2453, 0.5797, 0.4131], ["O", 0.5582, 0.5028, 0.8552], ["Zn", 0.4009, 0.9478, 0.7508], ["Ga", 0.9622, 0.4641, 0.7882], ["O", 0.4386, 0.6069, 0.6946], ["O", 0.5187, 0.2061, 0.457], ["Zn", 0.2659, 0.6667, 0.8169], ["O", 0.9525, 0.5282, 0.7207], ["O", 0.1517, 0.6057, 0.4664], ["O", 0.2344, 0.2186, 0.3107], ["O", 0.3488, 0.2801, 0.638], ["O", 0.1467, 0.4854, 0.6532], ["O", 0.7326, 0.1338, 0.5635], ["Zn", 0.5208, 0.5623, 0.5462], ["O", 0.2756, 0.0224, 0.5876], ["O", 0.4759, 0.1637, 0.8179], ["O", 0.559, 0.5071, 0.2913], ["Ga", 0.8193, 0.7596, 0.369], ["O", 0.0552, 0.3724, 0.5465], ["O", 0.6006, 0.2902, 0.3405], ["O", 0.9128, 0.3834, 0.3458], ["Zn", 0.4213, 0.4797, 0.642], ["O", 0.8849, 0.8359, 0.4402], ["O", 0.4439, 0.7636, 0.2662], ["O", 0.8991, 0.2794, 0.7831], ["Ga", 0.2554, 0.3372, 0.3659], ["Ga", 0.9456, 0.2926, 0.3964], ["O", 0.7, 0.5876, 0.756], ["O", 0.479, 0.0869, 0.2524], ["Zn", 0.6332, 0.1241, 0.678], ["O", 0.3242, 0.1963, 0.9039], ["Zn", 0.846, 0.0852, 0.6067], ["O", 0.6343, 0.999, 0.4646], ["Zn", 0.9837, 0.6783, 0.5903], ["Ga", 0.6057, 0.4497, 0.3575], ["O", 0.3816, 0.8653, 0.8177], ["O", 0.7476, 0.7884, 0.6897], ["Zn", 0.9795, 0.5808, 0.3408], ["O", 0.9678, 0.0295, 0.8924], ["Ga", 0.1474, 0.0467, 0.3446], ["Zn", 0.3587, 0.2404, 0.4549], ["O", 0.0309, 0.0999, 0.6002], ["O", 0.0991, 0.2177, 0.7199], ["Ga", 0.6676, 0.4115, 0.6177], ["Ga", 0.7906, 0.1336, 0.4982], ["Zn", 0.9412, 0.4049, 0.6569], ["O", 0.1764, 0.1458, 0.4072], ["O", 0.7685, 0.4155, 0.8046], ["O", 0.3549, 0.525, 0.5808], ["O", 0.1444, 0.3871, 0.4036], ["O", 0.2024, 0.4917, 0.7689], ["O", 0.0911, 0.8272, 0.5088], ["O", 0.4835, 0.9731, 0.6408], ["O", 0.431, 0.3972, 0.395], ["O", 0.8447, 0.1981, 0.6708], ["Ga", 0.7284, 0.5549, 0.8251], ["Zn", 0.5038, 0.6683, 0.3146], ["Ga", 0.9934, 0.4723, 0.5033], ["Ga", 0.3041, 0.9463, 0.6455], ["O", 0.9193, 0.0663, 0.5008], ["O", 0.2487, 0.1935, 0.521], ["Zn", 0.5818, 0.9607, 0.9051], ["O", 0.8396, 0.7119, 0.2269], ["O", 0.1729, 0.9457, 0.8532], ["O", 0.0255, 0.8114, 0.7576], ["O", 0.8096, 0.6008, 0.3259], ["Zn", 0.4217, 0.3043, 0.8324], ["O", 0.7043, 0.8833, 0.5891], ["Ga", 0.3667, 0.3801, 0.27], ["Ga", 0.0351, 0.7746, 0.8283], ["Zn", 0.5371, 0.955, 0.2567], ["O", 0.6305, 0.805, 0.9], ["Zn", 0.6709, 0.2002, 0.8108], ["Ga", 0.2343, 0.7797, 0.5077], ["Zn", 0.51, 0.7994, 0.4814], ["Ga", 0.7453, 0.7597, 0.6209], ["Ga", 0.5339, 0.6555, 0.856], ["Zn", 0.3416, 0.1193, 0.2247], ["Zn", 0.4598, 0.1003, 0.3268], ["Zn", 0.1515, 0.1965, 0.6537], ["Ga", 0.54, 0.568, 0.443], ["O", 0.5812, 0.7535, 0.7918], ["H", 0.0943, 0.0294, 0.2248], ["H", 0.865, 0.6974, 0.193], ["H", 0.642, 0.3172, 0.2292], ["H", 0.8102, 0.0992, 0.2693], ["H", 0.9336, 0.0888, 0.879], ["H", 0.3581, 0.1476, 0.9252], ["H", 0.7319, 0.8464, 0.8971], ["H", 0.2943, 0.4884, 0.8698]]}, "structure_after_r2scan": {"lattice_angstrom": [[11.0, 0.0, 0.0], [-5.5, 9.526, 0.0], [0.0, 0.0, 26.146]], "sites_fractional": [["Mo", 0.0899, 0.6385, 0.0635], ["S", 0.7544, 0.3036, 0.0037], ["S", 0.7561, 0.3056, 0.1234], ["Mo", 0.2549, 0.9704, 0.0638], ["S", 0.9225, 0.6374, 0.0033], ["S", 0.9221, 0.6375, 0.1221], ["Mo", 0.0889, 0.1392, 0.0625], ["S", 0.7565, 0.8053, 0.0038], ["S", 0.7562, 0.8049, 0.123], ["Mo", 0.2551, 0.4718, 0.0636], ["S", 0.9215, 0.139, 0.0035], ["S", 0.9238, 0.1392, 0.1233], ["Mo", 0.4219, 0.8047, 0.0639], ["S", 0.0889, 0.4718, 0.0036], ["S", 0.0888, 0.4717, 0.1235], ["Mo", 0.4213, 0.3064, 0.0644], ["S", 0.0902, 0.9718, 0.0029], ["S", 0.087, 0.9716, 0.1221], ["Mo", 0.5893, 0.6387, 0.0634], ["S", 0.2564, 0.307, 0.0036], ["S", 0.2529, 0.3047, 0.123], ["Mo", 0.757, 0.9718, 0.0639], ["S", 0.4221, 0.6387, 0.0039], ["S", 0.4223, 0.6378, 0.1236], ["Mo", 0.5897, 0.1384, 0.0645], ["S", 0.256, 0.805, 0.0038], ["S", 0.2554, 0.8045, 0.1239], ["Mo", 0.7545, 0.4708, 0.0631], ["S", 0.4234, 0.1394, 0.0061], ["S", 0.4205, 0.1378, 0.1237], ["Mo", 0.9223, 0.8049, 0.0627], ["S", 0.5875, 0.471, 0.0036], ["S", 0.5898, 0.4729, 0.1235], ["Mo", 0.922, 0.3052, 0.0636], ["S", 0.591, 0.9721, 0.005], ["S", 0.5897, 0.971, 0.1241], ["O", 0.8686, 0.4984, 0.6172], ["Zn", 0.6668, 0.3891, 0.4927], ["Zn", 0.0436, 0.8253, 0.2707], ["Zn", 0.2753, 0.7096, 0.2839], ["Zn", 0.716, 0.9923, 0.3604], ["O", 0.1711, 0.0018, 0.2357], ["O", 0.335, 0.5011, 0.3118], ["O", 0.6386, 0.7226, 0.4982], ["Ga", 0.9255, 0.1806, 0.7335], ["O", 0.4307, 0.9899, 0.9192], ["Zn", 0.7513, 0.4603, 0.7261], ["O", 0.701, 0.0626, 0.8495], ["Zn", 0.4286, 0.2425, 0.7076], ["O", 0.7476, 0.1053, 0.2859], ["O", 0.8658, 0.7152, 0.8525], ["Zn", 0.5705, 0.9569, 0.5771], ["Ga", 0.5256, 0.0573, 0.4335], ["Ga", 0.9627, 0.7237, 0.4622], ["Ga", 0.236, 0.3395, 0.7678], ["O", 0.8524, 0.0051, 0.7631], ["O", 0.336, 0.0438, 0.7072], ["Zn", 0.108, 0.233, 0.5349], ["O", 0.9023, 0.12, 0.3868], ["O", 0.8966, 0.3156, 0.4623], ["O", 0.1263, 0.8022, 0.6474], ["O", 0.0418, 0.7283, 0.3991], ["Ga", 0.2339, 0.8397, 0.3887], ["O", 0.3495, 0.5934, 0.8662], ["O", 0.9054, 0.8009, 0.5763], ["O", 0.098, 0.6877, 0.2773], ["O", 0.2828, 0.9888, 0.3456], ["O", 0.4029, 0.3233, 0.2128], ["O", 0.5582, 0.0235, 0.3674], ["Zn", 0.907, 0.8752, 0.7406], ["O", 0.2681, 0.7512, 0.7245], ["O", 0.343, 0.9045, 0.4467], ["Ga", 0.7485, 0.5636, 0.2622], ["Zn", 0.8197, 0.8721, 0.5166], ["O", 0.1305, 0.6407, 0.5592], ["Ga", 0.3678, 0.0028, 0.8573], ["Zn", 0.9992, 0.0544, 0.4319], ["O", 0.5763, 0.3059, 0.5649], ["O", 0.6308, 0.316, 0.6796], ["O", 0.4115, 0.367, 0.7531], ["Ga", 0.2061, 0.5355, 0.5834], ["Ga", 0.0915, 0.728, 0.7113], ["O", 0.6194, 0.0568, 0.7491], ["Ga", 0.6103, 0.6758, 0.7311], ["O", 0.7115, 0.5977, 0.4087], ["Ga", 0.3851, 0.2182, 0.5715], ["O", 0.4149, 0.8229, 0.5364], ["Ga", 0.1483, 0.1035, 0.8715], ["O", 0.8717, 0.5437, 0.4953], ["Ga", 0.6796, 0.9596, 0.7921], ["Ga", 0.276, 0.5949, 0.7062], ["O", 0.5175, 0.4435, 0.492], ["O", 0.2175, 0.263, 0.8309], ["O", 0.0763, 0.6281, 0.8244], ["O", 0.6352, 0.5686, 0.614], ["O", 0.259, 0.6999, 0.3605], ["O", 0.7545, 0.4058, 0.2411], ["Zn", 0.7665, 0.2941, 0.3032], ["O", 0.6925, 0.807, 0.3501], ["Zn", 0.0998, 0.9706, 0.5612], ["O", 0.9926, 0.9115, 0.3297], ["O", 0.4421, 0.6569, 0.4301], ["Ga", 0.2602, 0.5921, 0.4128], ["O", 0.5617, 0.5054, 0.8535], ["Zn", 0.4085, 0.9554, 0.7515], ["Ga", 0.9658, 0.4673, 0.7881], ["O", 0.4516, 0.618, 0.6933], ["O", 0.5326, 0.2164, 0.4564], ["Zn", 0.2714, 0.6721, 0.8153], ["O", 0.9606, 0.5332, 0.7205], ["O", 0.1653, 0.6164, 0.4661], ["O", 0.2499, 0.2333, 0.3104], ["O", 0.361, 0.2877, 0.6372], ["O", 0.158, 0.4939, 0.6528], ["O", 0.7464, 0.1439, 0.5633], ["Zn", 0.5322, 0.5705, 0.5455], ["O", 0.2881, 0.0303, 0.5875], ["O", 0.4783, 0.1666, 0.8197], ["O", 0.5761, 0.5205, 0.2916], ["Ga", 0.8374, 0.772, 0.369], ["O", 0.069, 0.3822, 0.5461], ["O", 0.6187, 0.3031, 0.3408], ["O", 0.93, 0.3965, 0.3456], ["Zn", 0.4343, 0.4876, 0.6418], ["O", 0.9005, 0.8479, 0.4408], ["O", 0.463, 0.7774, 0.2665], ["O", 0.9133, 0.2855, 0.7845], ["Ga", 0.272, 0.3516, 0.3657], ["Ga", 0.9613, 0.3043, 0.396], ["O", 0.7086, 0.5941, 0.755], ["O", 0.5033, 0.1063, 0.2522], ["Zn", 0.6434, 0.1304, 0.6784], ["O", 0.3213, 0.1987, 0.9045], ["Zn", 0.859, 0.0939, 0.6062], ["O", 0.649, 0.0096, 0.4641], ["Zn", 0.9958, 0.6864, 0.5892], ["Ga", 0.6237, 0.4626, 0.3577], ["O", 0.3869, 0.871, 0.8181], ["O", 0.7614, 0.7974, 0.6888], ["Zn", 0.9981, 0.5937, 0.3401], ["O", 0.9683, 0.0343, 0.8905], ["Ga", 0.165, 0.0617, 0.3442], ["Zn", 0.3724, 0.2508, 0.4542], ["O", 0.043, 0.1078, 0.5994], ["O", 0.1076, 0.2219, 0.7189], ["Ga", 0.6802, 0.4194, 0.6165], ["Ga", 0.8047, 0.1448, 0.4978], ["Zn", 0.9523, 0.4115, 0.6564], ["O", 0.1932, 0.1593, 0.4072], ["O", 0.7719, 0.4167, 0.8036], ["O", 0.3675, 0.5335, 0.5807], ["O", 0.1599, 0.3994, 0.4036], ["O", 0.2156, 0.4986, 0.7677], ["O", 0.1058, 0.8376, 0.5084], ["O", 0.4947, 0.9798, 0.6407], ["O", 0.4481, 0.4112, 0.394], ["O", 0.8543, 0.2048, 0.671], ["Ga", 0.7323, 0.5571, 0.8239], ["Zn", 0.5223, 0.6812, 0.315], ["Ga", 0.0075, 0.4825, 0.5028], ["Ga", 0.315, 0.9527, 0.6452], ["O", 0.9331, 0.0774, 0.5005], ["O", 0.2607, 0.2009, 0.5206], ["Zn", 0.5749, 0.9555, 0.9036], ["O", 0.8576, 0.7301, 0.2287], ["O", 0.1744, 0.9501, 0.8524], ["O", 0.0341, 0.8166, 0.7569], ["O", 0.8278, 0.6144, 0.3262], ["Zn", 0.4248, 0.3074, 0.8322], ["O", 0.7168, 0.8924, 0.5886], ["Ga", 0.3833, 0.3945, 0.2702], ["Ga", 0.0393, 0.778, 0.8276], ["Zn", 0.5545, 0.9692, 0.2584], ["O", 0.6277, 0.8037, 0.8999], ["Zn", 0.673, 0.204, 0.8121], ["Ga", 0.2488, 0.7902, 0.5075], ["Zn", 0.5246, 0.8098, 0.481], ["Ga", 0.758, 0.7685, 0.6197], ["Ga", 0.5371, 0.6576, 0.8542], ["Zn", 0.3667, 0.1377, 0.222], ["Zn", 0.4763, 0.1147, 0.3265], ["Zn", 0.164, 0.203, 0.6531], ["Ga", 0.5554, 0.5794, 0.4422], ["O", 0.5893, 0.7603, 0.7911], ["H", 0.118, 0.0452, 0.2249], ["H", 0.8783, 0.7165, 0.1939], ["H", 0.663, 0.3334, 0.229], ["H", 0.8297, 0.1118, 0.27], ["H", 0.9312, 0.0909, 0.8767], ["H", 0.3533, 0.1504, 0.9271], ["H", 0.7296, 0.8455, 0.899], ["H", 0.2959, 0.4916, 0.8678]]}, "definitions": "The barrier for holes is the channel's valence edge less the insulator's, and that for electrons is the insulator's conduction edge less the channel's. By our own rule, the glass's valence edge passes over one filled level for every 20 anions, which in oxides usually puts it 0.2 to 0.7 eV under the highest, and with nitrogen can put it further. Its conduction edge passes over up to as many empty levels that are spread over fewer than ten atoms.", "run_times": ["r²SCAN and HSE06 on the channel in our DFT code, 2 runs (3 to 12 atoms): 8 to 30 s each on 16 vCPUs (AMD EPYC, Intel Xeon).", "melt, quench and vibrations of the glass with PET-MAD, 6 runs (135 atoms): 3,164 to 4,138 s each on 4 vCPUs (AMD EPYC).", "r²SCAN relaxation of the glass in our DFT code, 6 runs (135 atoms): 243 to 547 s each on 16 vCPUs (AMD EPYC, Intel Xeon).", "levels of the glass in our DFT code, once with HSE06 and twice with dielectric-dependent PBE0, 6 runs (135 atoms): 527 to 1,126 s each on 16 vCPUs (AMD EPYC, Intel Xeon).", "melt and quench of the film with PET-MAD, 16 runs (156 atoms): 2,494 to 3,147 s each on 4 vCPUs (AMD EPYC, Intel Xeon).", "relaxation of the sheet on the film with PET-MAD and D3, 16 runs (192 atoms): 494 to 1,355 s each on 4 vCPUs (AMD EPYC, Intel Xeon).", "r²SCAN+rVV10 relaxation of the stack in our DFT code, 16 runs (192 atoms): 72 to 145 s each on 16 vCPUs (AMD EPYC, Intel Xeon)."]}